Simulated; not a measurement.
{"formula": "KV6O11", "space_group": "P2_1", "property": "orbital make-up of the electronic states", "method": {"name": "r²SCAN+U (U = 1 eV on V), with Löwdin's projections of the states", "program": "our DFT code", "known_error": "In our tests on eleven compounds of Cr to Ni, VASP's U, which acts on other orbitals than our DFT code's, gave the d states 1 to 9 points more of the valence edge, in one made the lowest empty state another band's, and moved the d states' centre up by up to 0.4 eV and the anion's p down by up to 0.6 in the five where those were compared, while another choice of orbitals often changes a share by 10 to 60% of itself."}, "notes": ["Our DFT code projects the states on free atoms' orbitals, made orthogonal by Löwdin's method, and our own script averages over energy, so counts and shares are approximate.", "A shell's centre is the mean energy of the middle 80% of its filled states, over all its element's atoms, and its marks are the means around their 10% and 90% points. Its count includes its share of the bonds, so a formally empty shell has one too.", "What a shell has below the lowest energy that is counted, as in the 2s bands of N, O and F, is left out, so its count can be short.", "Energies are from the valence-band top, and states are counted down to −12 eV, or −17 for K 3p. A shell may have gaps between its marks, so its centre is a mean and needn't be a level. Weight in a distant band can pull a mark far out, and the centre too.", "The U lowers the filled states of the shell that it acts on and raises the empty ones, so these figures depend on its size.", "The shares of the highest filled and the lowest empty state are means over any states that are degenerate with them. Those within 0.3 eV can differ, since a flatter band nearby can outweigh that state.", "The rest of the states lies in shells that aren't named, such as most elements' outer s, or in no orbital, as between the atoms. Most metals' empty p shells aren't projected on, so their neighbours' counts and shares take in part of that weight.", "The remaining notes are on the crystal's structure and ground state.", "In our tests on oxides, the gap in r²SCAN with a U missed measured ones by 0.5 eV on average, and was about as often too wide as too narrow.", "r²SCAN+U can choose the wrong magnetic order, or give one to a crystal that really has none.", "With a U, an order of the d orbitals can distort a crystal far more than it really does."], "caution": "The crystal's structure or ground state is in some doubt; see the notes after the results.", "values": {"filled_shells": {"K 3p": {"electrons_per_atom": 6.0, "centre_eV": -12.95, "lower_mark_eV": -13.0, "upper_mark_eV": -12.9}, "V 3d": {"electrons_per_atom": 3.0, "centre_eV": -3.38, "lower_mark_eV": -6.4, "upper_mark_eV": -0.4}, "O 2p": {"electrons_per_atom": 4.9, "centre_eV": -4.56, "lower_mark_eV": -6.4, "upper_mark_eV": -2.7}}, "shares_within_0.3_eV_of_the_valence_band_top_percent": {"V 3d": 74, "O 2p": 24, "the rest": 2}, "shares_within_0.3_eV_of_the_conduction_band_bottom_percent": {"V 3d": 85, "O 2p": 13, "the rest": 2}, "shares_of_the_highest_filled_state_percent": {"V 3d": 68, "O 2p": 30, "the rest": 2}, "shares_of_the_lowest_empty_state_percent": {"V 3d": 88, "O 2p": 11, "the rest": 1}, "other_spins_edge_below_the_valence_band_top_eV": 2.19, "other_spins_edge_above_the_conduction_band_bottom_eV": 0.78, "top_and_bottom_have_opposite_spins": false}, "structure": {"cell": {"a": 5.724, "b": 13.165, "c": 5.804, "beta": 119.03}, "sites": [["K", "2a", 0.1682, 0, 0.3344], ["V", "2a", 0.0032, 0.2503, 0.4933], ["V", "2a", 0.0072, 0.7522, 0.0138], ["V", "2a", 0.167, 0.5018, 0.3343], ["V", "2a", 0.486, 0.2505, 0.4914], ["V", "2a", 0.4979, 0.6056, 0.9962], ["V", "2a", 0.4981, 0.8977, 0.9988], ["O", "2a", 0.1509, 0.673, 0.8322], ["O", "2a", 0.1619, 0.3259, 0.8343], ["O", "2a", 0.1623, 0.3399, 0.3161], ["O", "2a", 0.1697, 0.6632, 0.3304], ["O", "2a", 0.1997, 0.0003, 0.8559], ["O", "2a", 0.3225, 0.1733, 0.169], ["O", "2a", 0.325, 0.8262, 0.6435], ["O", "2a", 0.3323, 0.8258, 0.1691], ["O", "2a", 0.3338, 0.172, 0.6564], ["O", "2a", 0.3377, 0.4991, 0.6749], ["O", "2a", 0.3439, 0.5001, 0.1431]], "relaxed_in": "r²SCAN+U (U = 1 eV on V)", "starting_structure": "a calculated one from the Materials Project"}, "ground_state": {"method": "r²SCAN+U", "program": "our DFT code", "energy_above_hull_meV_per_atom": 10, "magnetic_order": "ferromagnetic"}, "notes_on_the_results": {"notes": ["The highest energy at which K 3p holds most of the states is −12.86 eV, and the next band begins 5.20 eV above that.", "The remaining notes are on the crystal's structure and ground state.", "The crystal's structure is within 0.1 Å of space group Cmc2_1.", "The crystal's relaxation began in space group P6_3mc with 36 atoms in the primitive cell, and didn't keep that symmetry.", "The electrons with a U may settle in several states, and this is the lowest that a search found in this cell."]}, "run_times": {"this_property": ["Our DFT code, r²SCAN+U single point with density of states (36 atoms, 108 k-points, 605-point k-mesh for the density of states, spin-polarised): 9.9 min on 16 vCPUs (AMD EPYC)."]}}